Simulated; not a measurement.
{"formula": "Na3PS4", "space_group": "P-42_1c", "property": "dielectric response", "method": {"name": "r²SCAN perturbation theory, at 0 K", "program": "dft", "known_error": "In our tests against measurements, in r²SCAN, electronic permittivities of main-group and closed-shell compounds were typically 4% too high (65 crystals), and static ones under 20 were 4% off (85, mostly measured at room temperature)."}, "notes": ["The indices and the reflectance, at normal incidence, hold well below the gap and above the vibrations, and the polarisability is by Clausius and Mossotti's relation. A single permittivity is a mean over directions, and the single index and the reflectance follow from the mean electronic permittivity. The principal indices are listed lowest first, and the birefringence is their spread.", "Tensors have x along a and y in the plane of a and b, and a Born tensor is that of the atom at its site's listed position, with a row for each direction of the field. An element's sites are numbered in the structure's order.", "The listed frequencies are harmonic, at Γ and transverse, with each degenerate set given once. Stability away from Γ wasn't calculated.", "The static permittivity is for a cell that keeps its shape, so it leaves out any part from a piezoelectric strain.", "The remaining notes are on the crystal's structure and ground state.", "The gap in r²SCAN is typically 20 to 30% too narrow, by our tests."], "values": {"static_permittivity": 9.59, "electronic_permittivity": 3.86, "ionic_permittivity": 5.73, "refractive_index": 1.96, "principal_refractive_indices": [1.957, 1.969, 1.969], "birefringence": 0.012, "reflectance_below_the_gap": 0.106, "electronic_polarisability_Å3_per_formula_unit": 19.9, "static_permittivity_tensor": [[10.0, 0, 0], [0, 10.0, 0], [0, 0, 8.78]], "electronic_permittivity_tensor": [[3.88, 0, 0], [0, 3.88, 0], [0, 0, 3.83]], "born_charges_e": [{"site": "Na1", "mean": 1.23, "tensor": [[1.12, 0.03, 0], [-0.03, 1.12, 0], [0, 0, 1.45]]}, {"site": "Na2", "mean": 1.16, "tensor": [[1.37, 0.05, 0], [-0.11, 1.06, 0], [0, 0, 1.04]]}, {"site": "P", "mean": 2.77, "tensor": [[2.8, -0.01, 0], [0.01, 2.8, 0], [0, 0, 2.73]]}, {"site": "S", "mean": -1.58, "tensor": [[-1.43, -0.36, 0.25], [-0.31, -1.75, 0.41], [0.25, 0.39, -1.56]]}], "infrared_active_frequencies_cm-1": [28, 77, 94, 98, 118, 126, 154, 158, 168, 199, 201, 228, 271, 283, 284, 526, 527, 560], "permittivity_that_each_adds": [0.1, 1.87, 0.86, 0.67, 0.03, 0.34, 0.04, 0.03, 0.55, 0.47, 0.01, 0.0, 0.08, 0.2, 0.02, 0.16, 0.32, 0.0], "other_optical_frequencies_cm-1": [78, 99, 126, 144, 155, 173, 174, 209, 211, 228, 271, 411, 412, 559], "highest_polar_longitudinal_frequency_cm-1": 562}, "structure": {"cell": {"a": 6.925, "c": 7.114}, "sites": [["Na", "2a", 0, 0, 0], ["Na", "4d", 0, 0.5, 0.0844], ["P", "2b", 0, 0, 0.5], ["S", "8e", 0.151, 0.1914, 0.3349]], "relaxed_in": "r²SCAN", "starting_structure": "a measured one from the Crystallography Open Database"}, "measured": ["The measured highest Raman-active phonon that isn't an LO mode is 570 cm⁻¹, at 100 K, by Raman spectroscopy, on a powder (Famprikis et al., Chemistry of Materials, 2021).", "A measured frequency includes anharmonicity, which a harmonic one leaves out, and a mode that the measurement doesn't see can lie higher."], "ground_state": {"method": "r²SCAN", "program": "dft", "energy_above_hull_meV_per_atom": 0, "magnetic_order": "none"}, "notes_on_the_results": {"notes": ["Of the 5.73 that the ions add to the mean permittivity, 1.87 comes from the vibration at 77 cm⁻¹ (kinetic energy 74% Na and 21% S), 0.86 from that at 94 cm⁻¹ (84% Na and 12% S) and 0.67 from that at 98 cm⁻¹ (59% S, 30% Na and 11% P). The polar vibrations' mean frequency, weighted by what each adds and taken over inverse squares, is 102 cm⁻¹. That leaves out those under 77 cm⁻¹, which together add only 0.10.", "The lowest optical vibration's kinetic energy is 66% Na and 33% S, and the highest one's 65% P and 33% S.", "The remaining notes are on the crystal's structure and ground state.", "An estimate puts this formula's other structure higher. It rests on a stored DFT result in the DFT code's r²SCAN+rVV10, shifted by a fit to the scale of the DFT code's r²SCAN. Only the shift depends on a structure that a learned potential relaxed."]}, "run_times": {"this_property": ["r²SCAN DFPT Γ-point phonons, permittivity and Born charges with their ground state (16 atoms, 48 k-points, further k-points of its own for the field's response): 53 s on 16 vCPUs (Intel Xeon)."]}}